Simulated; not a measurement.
{"formula": "SmCuP2", "space_group": "I4/mmm", "property": "Seebeck coefficient against doping and temperature", "of": {"carriers": "electrons"}, "method": {"name": "Boltzmann equation at a constant relaxation time, on HSE06's bands without spin–orbit coupling, as our own script fitted them to its levels and r²SCAN's", "program": "Our DFT code and BoltzTraP2 26.3.1", "known_error": "In our tests on five undoped semimetals at 300 K, it had the wrong sign in two, and missed the measured coefficients by 8 to 79 μV/K, while it gave another, Fe₂VAl, a false gap of about 1 eV. In later tests with our DFT code on ScAs and WSi₂, whose bands overlap by over 1 eV, it had the right signs, and missed their small coefficients by up to 7 μV/K. Our only test on a doped crystal whose bands overlap by over 0.1 eV in r²SCAN was Cu₃SbSe₄, which is really a semiconductor, and there it missed measured coefficients by up to 370 μV/K. Those tests were with spin–orbit coupling."}, "notes": ["Each mass is that of one parabolic band with as many electrons and the same conductivity or Seebeck coefficient. Those are of the electrons alone, and count the undoped crystal's own among them. The Seebeck mass is null where no such band was found.", "While one sign of carrier conducts, the coefficient depends on how the relaxation time changes with energy, and not on its length. The second set of values has scattering in proportion to the density of states, which in doped crystals missed measurements by more, nearly always falling short, and sometimes had the wrong sign. Among undoped semimetals it had the measured sign in CoSi, NbP, NbAs, TaAs and ScAs, but on r²SCAN's bands not in Fe₂VAl.", "Doping only moves the Fermi level in the static crystal's bands, which is crude at 10²¹ per cm³. Phonon drag and polarons are left out, and whether the crystal can be so doped or so heated isn't calculated.", "The remaining notes are on the crystal's structure and ground state.", "A real form can lie above another if it is made at high pressure or temperature. DFT can also misrank two forms, as r²SCAN puts rutile above anatase, and hcp Co above bcc.", "Sm is calculated as trivalent, with its 4f electrons held in the core, so their moment and levels are left out. Its PAW file is pslibrary's, regenerated with an added f projector that was set by agreement with VASP."], "caution": "Some of these results are doubtful; see the notes after them.", "values": {"net_doping_per_cm3": [1e+18, 1e+19, 1e+20, 1e+21], "seebeck_coefficient_microvolt_per_K": {"300 K": [0, 0, 1, 3], "600 K": [-3, -3, -2, 3], "900 K": [-7, -7, -6, 1]}, "seebeck_coefficient_with_scattering_by_density_of_states_microvolt_per_K": {"300 K": [-6, -6, -6, -2], "600 K": [-16, -15, -14, -7], "900 K": [-25, -24, -23, -13]}, "seebeck_coefficient_by_axis_microvolt_per_K": {"a": {"300 K": [0, 0, 1, 3], "600 K": [-4, -3, -3, 2], "900 K": [-8, -8, -7, 1]}, "c": {"300 K": [8, 8, 8, 8], "600 K": [18, 18, 18, 17], "900 K": [30, 30, 30, 27]}}, "conductivity_over_relaxation_time_1e18_per_ohm_m_s": {"300 K": [600, 600, 600, 590], "600 K": [590, 590, 590, 580], "900 K": [570, 570, 580, 580]}, "conductivity_over_relaxation_time_by_axis_1e18_per_ohm_m_s": {"a": {"300 K": [880, 880, 880, 870], "600 K": [870, 870, 870, 860], "900 K": [840, 840, 850, 850]}, "c": {"300 K": [33, 33, 32, 29], "600 K": [33, 33, 33, 29], "900 K": [33, 33, 33, 29]}}, "undoped_seebeck_coefficient_microvolt_per_K": {"300 K": 0, "600 K": -3, "900 K": -7}, "undoped_seebeck_coefficient_with_scattering_by_density_of_states_microvolt_per_K": {"300 K": -6, "600 K": -16, "900 K": -25}, "undoped_seebeck_coefficient_by_axis_microvolt_per_K": {"a": {"300 K": 0, "600 K": -4, "900 K": -8}, "c": {"300 K": 8, "600 K": 18, "900 K": 30}}, "undoped_conductivity_over_relaxation_time_1e18_per_ohm_m_s": {"300 K": 600, "600 K": 590, "900 K": 570}, "undoped_conductivity_over_relaxation_time_by_axis_1e18_per_ohm_m_s": {"a": {"300 K": 880, "600 K": 870, "900 K": 840}, "c": {"300 K": 33, "600 K": 33, "900 K": 33}}, "undoped_carriers_of_each_sign_per_cm3": {"300 K": 2.3e+21, "600 K": 2.3e+21, "900 K": 2.4e+21}, "fermi_level_above_the_conduction_band_bottom_eV": {"300 K": [0.56, 0.56, 0.57, 0.67], "600 K": [0.56, 0.56, 0.57, 0.68], "900 K": [0.57, 0.57, 0.58, 0.68]}, "conductivity_mass_in_electron_masses": {"300 K": [0.13, 0.13, 0.13, 0.16], "600 K": [0.13, 0.13, 0.14, 0.16], "900 K": [0.14, 0.14, 0.14, 0.16]}, "seebeck_mass_in_electron_masses": {"300 K": [null, null, null, null], "600 K": [0.21, 0.21, 0.18, null], "900 K": [0.29, 0.29, 0.27, 0.097]}, "highest_power_factor_over_relaxation_time_1e10_W_per_m_K2_s": {"600 K": 0.59, "900 K": 2.9}, "doping_at_that_power_factor_per_cm3": {"600 K": 1e+17, "900 K": 1e+17}, "seebeck_coefficient_at_that_power_factor_microvolt_per_K": {"600 K": -3, "900 K": -7}, "overlap_of_these_bands_eV": 1.33}, "structure": {"cell": {"a": 3.766, "c": 19.848}, "sites": [["Sm", "4e", 0, 0, 0.116], ["Cu", "4d", 0, 0.5, 0.25], ["P", "4c", 0, 0.5, 0], ["P", "4e", 0, 0, 0.3232]], "relaxed_in": "r²SCAN", "starting_structure": "a calculated one from the Materials Project"}, "ground_state": {"method": "r²SCAN", "program": "our DFT code", "energy_above_hull_meV_per_atom": 37, "magnetic_order_without_4f_moments": "none"}, "notes_on_the_results": {"notes": ["The bands are r²SCAN's, corrected by a fit to HSE06's own levels at 80 k-points. Near the edges the fit misses a point that is left out of it by about 19 meV, on average.", "The bands have an overlap of 1.33 eV, against an overlap of 1.10 eV in r²SCAN. A narrow gap or an overlap can change much with the method, and these results with it. The 4f electrons of Sm are held in the core. That leaves out their moments, which would scatter the carriers, and their levels, which may lie in the gap and trap them.", "Within 0.3 eV of their bottom, the conduction bands have minima at a point near k = (0.41, 0.06, 0.99) (8 valleys) and at a point near k = (0.21, 0.19, 1) (4 valleys, 0.07 eV higher). Here k is in the reciprocal axes of the conventional cell. Valleys with a barrier of under 15 meV between them count as one.", "These bands leave out spin–orbit coupling, which our DFT code can't give with the PAW files that we made to hold 4f in the core. It would change the coefficient wherever it splits or moves a band's edge. In VASP's r²SCAN, the bands have an overlap of 1.08 eV with it, and an overlap of 1.03 eV without.", "BoltzTraP2 interpolated the bands from 680 k-points that symmetry leaves distinct, and misses further points in and around the overlap by about 8 meV.", "If the real crystal has a gap, even HSE06 may leave it too narrow or closed, since the structure was relaxed without one, which can move the bonds that set it.", "The undoped crystal's own electrons and holes change the coefficient by 10 μV/K or more up to 10²¹ per cm³ at 300 K, up to 10²¹ at 600 K and up to 10²¹ at 900 K, and the second set's often at heavier doping and lower temperature too. Those values, of which some even have their sign reversed, hang on the overlap, and on giving electrons and holes the same relaxation time.", "The undoped values hang on the overlap, and the coefficient above all on the assumption that electrons and holes have the same relaxation time.", "The values without an axis are for grains of all orientations side by side. It can conduct under 5% as well along c as it does at best, so the coefficient there is of little use, and a few carriers of the other sign can set it.", "The highest power factor is sought among the dopings of 10¹⁷ to 10²¹ per cm³ that give the coefficient the carriers' own sign, and leave the Fermi level within 0.5 eV of the overlap. At 600 and 900 K it is still rising at one of those limits. At 300 K there is no such doping. At 600 and 900 K its coefficient is under 100 μV/K in size, so the carriers' own conduction of heat would leave a poor thermoelectric.", "The remaining notes are on the crystal's structure and ground state.", "The crystal lies 37 meV per atom above another structure of this formula, one built by analogy in space group Pnma."]}, "run_times": {"this_property": ["Our DFT code, r²SCAN single point with band energies, 5 runs (8 atoms, 512 k-points): from 14 s (bands at 35 k-points) to 26 s (bands at 12 k-points) on 4 vCPUs, summing to 92 s.", "Our DFT code, r²SCAN single point with band energies, 3 runs (8 atoms, 512 k-points): from 12 s (bands at 258 k-points) to 14 s (bands at 266 k-points) on 16 vCPUs (Intel Xeon), summing to 39 s.", "Gaussian-process model of a hybrid's correction to the bands, 4 runs: 1 to 2 s each on 4 vCPUs (AMD EPYC), summing to 5 s.", "Our DFT code, HSE06 single point with band energies, 3 runs (8 atoms, 64 k-points, light settings): from 15 min (bands at 20 k-points) to 26 min (bands at 28 k-points) on 16 vCPUs (Intel Xeon), summing to 60 min.", "BoltzTraP2, band interpolation and Boltzmann transport (8 atoms, 10 bands, 680 irreducible k-points): 19 s on 4 vCPUs (AMD EPYC).", "BoltzTraP2, band interpolation and search for valleys (8 atoms, 10 bands, 680 irreducible k-points): 14 s on 4 vCPUs (AMD EPYC).", "Together these used 16 vCPU-hours."]}}